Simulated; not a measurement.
{"material": "amorphous SiO₂/largely crystalline HfO₂ with an oxide layer of 75% Pa and 25% B", "family": "dipole layers between amorphous silica and largely crystalline hafnia", "design": {"dopant": "B", "codopant": "Pa", "share": 75}, "added_cations_1e14_per_cm2": {"B": 1.81, "Pa": 5.44}, "method": "Learned potentials made this structure. NEP89 quenched the two films, and PET-MAD relaxed them, and then, with every mass set to 25 u, melted the middle of the stack at 5000 K, held it at 3200 K for 4.5 ps, cooled it to 1400 K in 9 ps and then to 100 K, and relaxed it. r²SCAN at 500 eV (PAW, Γ point, dipole correction) then relaxed it for up to 12 steps, towards 0.12 eV/Å. Atoms tagged 0 stayed where the potentials put them, and those tagged 2 moved as one body. The undoped stacks' and crystalline oxides' values were calculated beforehand in the DFT code, with the same PAW files. A threshold shift is the vacuum step of a blank, which is the same stack with a layer of HfO₂, less this stack's.", "check_against_measurements": "This method missed its check: for six elements, differences between mean shifts were 0.32 V off, where 0.25 was allowed and predicting no change gives 0.44. That supports a large change's direction, and not its size. The other quantities are unchecked. No measured shift was compared for B. No measured shift was compared for Pa.", "limits": "There is no silicon channel, gate metal or fixed charge, and the layer was put at the interface by hand. The potentials have no explicit long-range electrostatics. PET-MAD's energies favour large dipoles more than r²SCAN's do, so it probably exaggerates differences between layers. The slab's free faces can set its gap. The melt's height is fixed by an assumed volume for each oxide, which the added thickness mostly repeats.", "note": "This is one small glass. Its step scatters from glass to glass by 0.6 to 1.2 V, depending on the layer, so only the mean of many is a prediction. A state's shares are as the DFT code divides it among the atoms, and another division would give other shares.", "zero_of_the_shifts": "The blank only adds HfO₂ to HfO₂, which should shift nothing, yet its vacuum step lies 0.26 ± 0.05 V from that of the stack with no layer, for an unknown cause. So the zero of these shifts is unsure by about that much, and those from the blank were mostly more negative than the measured ones. This layer's mean shift is negative from the blank and positive from the stack with no layer, so the calculation doesn't show which way it moves a threshold.", "threshold_shift_of_all_cells_V": {"mean": -0.244, "standard_error": 0.064, "cells": 126, "mean_from_the_stack_with_no_layer": 0.022}, "r2SCAN": {"vacuum_step_hafnia_less_silica_eV": -0.913, "slab_gap_eV": 2.536, "highest_filled_state_shares": {"O": 0.93, "Si": 0.0, "Hf": 0.03, "B": 0.01, "Pa": 0.03}, "lowest_empty_state_shares": {"O": 0.1, "Si": 0.0, "Hf": 0.0, "B": 0.0, "Pa": 0.89}, "threshold_shift_V": -0.469, "largest_force_left_eV_per_angstrom": 0.102, "dopants": {"B": {"effective_coordination_number": 2.96, "oxygen_bond_angstrom": 1.366, "share_of_its_oxygens_on_Si": 0.33, "share_of_its_oxygens_on_Hf": 0.5}, "Pa": {"effective_coordination_number": 5.43, "oxygen_bond_angstrom": 2.171, "share_of_its_oxygens_on_Si": 0.18, "share_of_its_oxygens_on_Hf": 0.68}}, "Si_O_Si_bridges": 44, "oxygens_on_one_Si": 8, "O_O_bonds": 0}, "structure_from_the_learned_potentials": {"cell_angstrom": [10.5, 10.5, 30.0], "elements": "O O O O O O O O Si O Si O O O Si O Si O O Si O Si O O Si Si Si O O O Si O O O Si O Si O O O Si O O O O O O O O Si Si Si Si O Si O O O O Si O O Si O Si O Si O O O Si Si Hf O O Hf Hf O O O O Hf O O O O O Hf O Hf O O O O Hf O O Hf O Hf O Hf O O O O O O Hf O O O O Hf Hf Hf O Hf O O Hf O O O Hf O Hf O O O Hf Hf O O Hf O Hf O O O Hf O Hf O O O O B O Pa O O O O Pa Pa O B Pa O O O O O O Pa O O O Pa", "tags": "00101010110110110010100000011110010101010110100010100010111100111010101121212222121221211112112121121212221122221211212211212212212211211112121111111111111111111111111111", "positions_angstrom": [[5.346, 7.885, 5.731], [6.791, 5.822, 6.132], [3.615, 10.076, 13.688], [0.037, 2.566, 6.947], [0.583, 7.736, 14.161], [3.437, 4.273, 8.366], [8.638, 9.225, 15.071], [1.665, 0.792, 5.979], [2.883, 7.565, 10.629], [6.888, 1.684, 10.331], [1.586, 2.216, 6.741], [7.173, 4.87, 10.041], [0.547, 0.604, 11.296], [2.336, 8.826, 7.477], [8.17, 1.005, 9.611], [1.648, 2.948, 10.194], [7.77, 0.373, 6.58], [4.191, 5.452, 6.107], [5.824, 3.508, 11.851], [1.474, 7.513, 7.954], [6.177, 2.32, 18.929], [8.383, 5.905, 6.401], [7.542, 0.557, 8.175], [5.347, 9.317, 7.927], [9.937, 8.491, 6.191], [5.214, 8.133, 9.042], [2.143, 9.734, 6.116], [3.395, 6.657, 15.954], [6.364, 6.129, 12.263], [3.833, 8.618, 9.823], [0.34, 2.164, 10.807], [5.153, 6.782, 8.127], [8.458, 3.424, 8.266], [0.274, 4.041, 17.262], [2.932, 2.97, 9.181], [4.081, 6.61, 11.224], [5.375, 6.476, 6.53], [2.016, 7.908, 11.94], [8.534, 5.994, 8.026], [10.052, 8.586, 11.866], [9.028, 3.075, 6.768], [0.14, 5.972, 12.309], [9.782, 4.907, 10.126], [8.937, 9.77, 6.28], [8.731, 10.1, 10.217], [9.098, 7.178, 5.654], [3.725, 9.862, 5.675], [1.899, 6.135, 7.174], [9.506, 1.964, 9.864], [8.52, 4.809, 9.136], [5.522, 7.33, 11.615], [2.922, 4.879, 6.935], [5.168, 9.394, 6.299], [10.449, 7.977, 7.645], [5.141, 10.122, 13.175], [0.84, 8.941, 5.412], [6.258, 7.852, 10.23], [0.01, 3.221, 12.01], [8.831, 0.345, 12.641], [9.845, 4.68, 11.753], [6.382, 10.398, 5.866], [2.355, 1.893, 8.127], [9.723, 10.118, 11.507], [4.238, 2.401, 10.034], [5.498, 2.101, 11.05], [8.192, 1.866, 6.072], [0.984, 2.086, 15.088], [2.261, 3.598, 6.143], [1.776, 7.137, 9.508], [8.988, 4.465, 5.916], [0.566, 7.531, 12.575], [6.896, 4.728, 11.647], [3.901, 2.423, 24.163], [6.887, 2.5, 14.289], [2.612, 4.176, 24.533], [2.683, 2.386, 20.402], [1.235, 4.174, 23.063], [0.113, 9.425, 22.767], [7.893, 5.918, 22.572], [7.887, 9.42, 22.572], [1.88, 3.467, 15.132], [3.897, 9.423, 24.164], [9.234, 8.604, 17.536], [5.366, 5.924, 22.765], [5.052, 7.673, 24.584], [9.684, 5.859, 18.808], [2.639, 9.423, 22.58], [7.327, 9.175, 16.808], [8.193, 0.626, 16.788], [3.028, 8.415, 16.771], [8.903, 2.978, 18.553], [7.857, 7.672, 24.524], [6.824, 0.696, 21.012], [1.029, 7.446, 16.93], [1.234, 7.676, 23.065], [6.175, 10.347, 14.414], [2.606, 0.673, 24.535], [2.47, 9.386, 20.448], [9.178, 7.853, 20.282], [3.903, 5.923, 24.161], [9.081, 0.632, 19.91], [6.486, 4.174, 23.058], [4.211, 10.099, 19.884], [10.298, 7.676, 24.588], [5.053, 4.173, 24.586], [2.609, 7.676, 24.536], [9.18, 4.225, 20.732], [1.791, 5.55, 18.757], [9.146, 9.423, 24.156], [2.643, 5.927, 22.58], [0.115, 2.425, 22.767], [5.362, 9.425, 22.768], [1.516, 4.109, 20.948], [9.148, 2.424, 24.157], [0.181, 4.124, 19.43], [8.614, 4.661, 17.253], [5.049, 0.674, 24.588], [7.966, 9.494, 20.513], [7.856, 0.676, 24.521], [10.296, 0.674, 24.585], [9.845, 7.678, 15.719], [2.876, 8.199, 18.711], [7.859, 4.176, 24.534], [6.926, 9.371, 18.787], [6.479, 0.675, 23.056], [7.89, 2.432, 22.573], [5.137, 8.467, 19.344], [0.118, 5.926, 22.772], [10.3, 4.172, 24.587], [1.746, 0.676, 21.021], [1.232, 0.674, 23.063], [9.147, 5.922, 24.159], [1.027, 2.296, 19.164], [5.077, 8.611, 17.148], [6.482, 7.675, 23.055], [1.332, 7.606, 20.802], [0.28, 7.674, 18.981], [9.936, 2.223, 14.669], [7.144, 7.255, 16.177], [2.641, 2.421, 22.581], [8.046, 5.912, 20.352], [5.363, 2.425, 22.767], [7.568, 2.556, 20.306], [4.021, 3.992, 20.608], [8.343, 4.519, 12.349], [1.875, 1.105, 14.127], [6.851, 4.114, 16.463], [5.03, 2.037, 18.274], [5.126, 1.745, 16.876], [5.573, 5.984, 16.768], [0.857, 1.343, 16.552], [2.368, 9.861, 15.662], [5.405, 8.649, 12.533], [4.848, 6.428, 18.776], [8.217, 0.881, 14.552], [5.17, 3.066, 15.296], [3.979, 7.746, 20.963], [2.605, 0.004, 14.494], [1.932, 5.074, 16.588], [5.198, 0.9, 12.126], [3.99, 4.326, 16.967], [7.29, 5.64, 18.464], [3.786, 2.051, 18.809], [0.815, 9.675, 18.984], [9.474, 5.774, 15.829], [10.135, 0.884, 18.146], [6.711, 4.3, 20.926], [6.641, 7.737, 20.816], [5.183, 4.961, 14.726], [3.4, 5.844, 20.42]]}, "structure_after_r2SCAN": {"cell_angstrom": [10.5, 10.5, 30.0], "elements": "O O O O O O O O Si O Si O O O Si O Si O O Si O Si O O Si Si Si O O O Si O O O Si O Si O O O Si O O O O O O O O Si Si Si Si O Si O O O O Si O O Si O Si O Si O O O Si Si Hf O O Hf Hf O O O O Hf O O O O O Hf O Hf O O O O Hf O O Hf O Hf O Hf O O O O O O Hf O O O O Hf Hf Hf O Hf O O Hf O O O Hf O Hf O O O Hf Hf O O Hf O Hf O O O Hf O Hf O O O O B O Pa O O O O Pa Pa O B Pa O O O O O O Pa O O O Pa", "tags": "00101010110110110010100000011110010101010110100010100010111100111010101121212222121221211112112121121212221122221211212211212212212211211112121111111111111111111111111111", "positions_angstrom": [[5.346, 7.885, 5.731], [6.791, 5.822, 6.132], [3.511, 10.391, 13.477], [0.037, 2.566, 6.947], [0.448, 7.809, 14.196], [3.437, 4.273, 8.366], [8.427, 9.31, 15.166], [1.665, 0.792, 5.979], [2.849, 7.584, 10.644], [6.932, 1.843, 10.255], [1.586, 2.216, 6.741], [7.172, 4.9, 10.04], [0.512, 0.636, 11.352], [2.336, 8.826, 7.477], [8.182, 1.06, 9.597], [1.661, 2.95, 10.21], [7.77, 0.373, 6.58], [4.191, 5.452, 6.107], [5.826, 3.548, 11.852], [1.474, 7.513, 7.954], [5.944, 2.555, 19.109], [8.383, 5.905, 6.401], [7.542, 0.557, 8.175], [5.347, 9.317, 7.927], [9.937, 8.491, 6.191], [5.214, 8.133, 9.042], [2.143, 9.734, 6.116], [3.181, 6.804, 16.156], [6.342, 6.172, 12.266], [3.816, 8.61, 9.817], [0.344, 2.183, 10.821], [5.153, 6.782, 8.127], [8.458, 3.424, 8.266], [0.017, 4.199, 17.363], [2.932, 2.97, 9.181], [4.039, 6.623, 11.246], [5.375, 6.476, 6.53], [1.979, 7.931, 11.965], [8.534, 5.994, 8.026], [10.012, 8.625, 11.873], [9.028, 3.075, 6.768], [0.125, 6.008, 12.339], [9.777, 4.928, 10.132], [8.937, 9.77, 6.28], [8.655, 10.183, 10.322], [9.098, 7.178, 5.654], [3.725, 9.862, 5.675], [1.899, 6.135, 7.174], [9.554, 1.976, 9.821], [8.52, 4.809, 9.136], [5.467, 7.363, 11.635], [2.922, 4.879, 6.935], [5.168, 9.394, 6.299], [10.449, 7.977, 7.645], [5.072, 10.206, 13.108], [0.84, 8.941, 5.412], [6.228, 7.882, 10.262], [-0.004, 3.257, 12.011], [8.846, 0.36, 12.792], [9.836, 4.719, 11.757], [6.382, 10.398, 5.866], [2.355, 1.893, 8.127], [9.678, 10.174, 11.587], [4.251, 2.428, 10.02], [5.534, 2.162, 11.002], [8.192, 1.866, 6.072], [0.851, 2.108, 15.268], [2.261, 3.598, 6.143], [1.752, 7.15, 9.516], [8.988, 4.465, 5.916], [0.519, 7.58, 12.603], [6.884, 4.776, 11.642], [3.612, 2.666, 24.318], [6.725, 2.575, 14.554], [2.323, 4.419, 24.688], [2.424, 2.646, 20.587], [0.947, 4.418, 23.218], [-0.176, 9.668, 22.921], [7.604, 6.161, 22.727], [7.599, 9.663, 22.727], [1.73, 3.496, 15.372], [3.609, 9.666, 24.318], [9.01, 8.657, 17.628], [5.078, 6.167, 22.92], [4.763, 7.916, 24.739], [9.411, 6.07, 18.916], [2.35, 9.666, 22.735], [7.159, 9.255, 16.97], [8.042, 0.707, 16.866], [2.794, 8.58, 16.897], [8.654, 3.224, 18.671], [7.568, 7.915, 24.679], [6.572, 0.929, 21.16], [0.836, 7.67, 17.004], [0.946, 7.919, 23.22], [6.036, 10.434, 14.394], [2.318, 0.916, 24.69], [2.229, 9.618, 20.596], [8.916, 8.1, 20.393], [3.614, 6.166, 24.316], [8.814, 0.878, 20.015], [6.198, 4.418, 23.213], [3.986, 10.303, 20.04], [10.009, 7.919, 24.743], [4.765, 4.417, 24.74], [2.32, 7.919, 24.691], [8.924, 4.464, 20.867], [1.524, 5.712, 18.83], [8.857, 9.666, 24.311], [2.354, 6.17, 22.734], [-0.173, 2.669, 22.922], [5.073, 9.668, 22.923], [1.22, 4.37, 21.088], [8.859, 2.667, 24.311], [-0.084, 4.358, 19.552], [8.353, 4.904, 17.386], [4.76, 0.918, 24.742], [7.704, 9.744, 20.675], [7.567, 0.919, 24.676], [10.007, 0.917, 24.74], [9.676, 7.82, 15.757], [2.628, 8.455, 18.85], [7.57, 4.42, 24.688], [6.704, 9.544, 18.92], [6.19, 0.918, 23.21], [7.601, 2.675, 22.728], [4.891, 8.66, 19.516], [-0.17, 6.169, 22.927], [10.012, 4.416, 24.742], [1.502, 0.913, 21.162], [0.944, 0.918, 23.218], [8.859, 6.165, 24.314], [0.77, 2.523, 19.303], [4.881, 8.648, 17.306], [6.193, 7.918, 23.21], [1.073, 7.811, 20.911], [-0.014, 7.914, 19.086], [9.796, 2.251, 14.856], [6.944, 7.334, 16.336], [2.352, 2.664, 22.736], [7.754, 6.126, 20.519], [5.075, 2.668, 22.922], [7.33, 2.777, 20.471], [3.714, 4.284, 20.803], [8.33, 4.574, 12.351], [1.707, 1.204, 14.212], [6.546, 4.329, 16.665], [4.793, 2.244, 18.476], [4.884, 1.954, 17.08], [5.297, 6.204, 17.001], [0.759, 1.319, 16.714], [2.558, 9.993, 15.599], [5.283, 8.68, 12.56], [4.541, 6.606, 18.999], [8.046, 0.956, 14.626], [4.965, 3.259, 15.482], [3.704, 7.983, 21.124], [2.586, 0.173, 14.431], [1.673, 5.223, 16.69], [5.316, 0.894, 12.002], [3.692, 4.518, 17.114], [7.003, 5.873, 18.619], [3.564, 2.245, 19.04], [0.5, 9.908, 19.122], [9.312, 5.928, 15.928], [9.9, 1.151, 18.285], [6.461, 4.53, 21.074], [6.385, 7.984, 20.979], [4.926, 5.115, 14.901], [3.014, 6.114, 20.569]]}, "run_times": ["melt and quench of 2 cells with the learned potential PET-MAD, 64 runs (170 atoms): 2,174 to 5,826 s each on 4 vCPUs (AMD EPYC, Intel Xeon).", "r²SCAN relaxation, 128 runs (170 atoms): 224 to 2,794 s each on 16 vCPUs (AMD EPYC, Intel Xeon).", "HSE06 single point, 4 runs (170 atoms): 547 to 1,471 s each on 16 vCPUs (AMD EPYC, Intel Xeon)."]}